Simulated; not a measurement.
{"material": "amorphous Zn₅₄Ga₂₉Al₁₇ oxide", "family": "amorphous oxide semiconductors", "design": {"base": "Zn", "second": "Al", "second_percent": 17, "third": "Ga", "third_percent": 29, "fourth": null, "fourth_percent": 0}, "nominal_atomic_percent": {"Al": 7.62, "Ga": 13.0, "O": 55.16, "Zn": 24.22}, "method": "One cell of this glass, which learned potentials quenched from the melt and DFT then relaxed. One cell's values scatter about the glass's. Springs kept the hot anions from pairing. So fast a quench leaves more disorder than a real glass has, and the composition may really crystallise or unmix. VASP then calculated the cells in r²SCAN+rVV10 at one k-point, without spin. A cell counts as relaxed if no force is over 0.15 eV/Å. A learned potential proposes how the ions follow a strain or a field, and directions in which it slides are pinned. That can leave one cell's modulus a fifth too high. The moduli are Voigt's averages, an upper bound. Neighbours are counted within 1.32 times the cation's usual distance to its three nearest anions, and their means are over the cations. The mean bond length averages each kind of bond's median. The formation energy is from the elements' crystals and molecules, whose runs had their own cutoff and k-meshes, with no correction. The electrons' responses are plain r²SCAN's. ε∞ is from our DFT code, by perturbation theory on a 3×3×3 mesh, with the cells as VASP had relaxed them. The ions' part of κ is VASP's, with Born charges from a finite field at one k-point. The spectrum is VASP's, of independent electrons on a 3×3×3 mesh, with the empty bands raised by HSE06's shift. Tauc's line is fitted where α is 30,000 to 200,000 per cm, and no gap is given where it ends well below the cells' lowest transitions. The index is at 633 nm, from our DFT code's ε∞, with that spectrum's dispersion.", "check_against_measurements": {"summary": "Against measurements on dense films and bulk glasses of oxides and oxynitrides, this method's mean error, and its root-mean-square error in a change, were: density 1% low and 5% (45 cases); Young's modulus 18% low and 21% (29 cases); index 1% high and 3% (34 cases); dielectric constant κ 3% low and 37% (76 cases); Tauc gap 13% low and 23% (31 cases, and 1 with no value). Over amorphous materials of all sorts, they were 1% high and 2% for 50 bond lengths, and 1% high and 13% for 53 coordination numbers. No formation energy or thermal conductivity was compared. Those cases had ε∞ from VASP's finite field at one k-point, so the index and κ with our DFT code's ε∞ haven't been compared with measurements.", "properties": {"density": {"bar": "met", "least_change_taken_as_resolved": "12%"}, "Young's modulus": {"bar": "missed, with an error in a change of 21% (23% among films), against a bar of 11% and 64% for predicting no change", "least_change_taken_as_resolved": "26%"}, "refractive index": {"bar": "missed, with an error in a change of 4.1% among films, against a bar of 3.5% and 19% for predicting no change", "least_change_taken_as_resolved": "7%"}, "dielectric constant κ": {"bar": "missed, with an error in a change of 37% (45% among films), against a bar of 15% and 90% for predicting no change", "least_change_taken_as_resolved": "57%"}, "mean bond length": {"bar": "missed, with an error in a change of 2.7% among films, against a bar of 2% and 22% for predicting no change", "least_change_taken_as_resolved": "4%"}, "mean coordination number": {"bar": "missed, with an error in a change of 13% (15% among films), against a bar of 10% and 69% for predicting no change", "least_change_taken_as_resolved": "17%"}}}, "atoms_in_the_cell": {"Al": 8, "Ga": 12, "O": 54, "Zn": 24}, "density_g_per_cm3": 4.977, "youngs_modulus_gpa": 110.305, "mean_coordination": 4.273, "mean_bond_length_angstrom": 1.924, "formation_energy_ev_per_atom": -2.019, "static_dielectric_constant": 10.302, "refractive_index": 1.932, "bulk_modulus_gpa": 92.898, "shear_modulus_gpa": 42.357, "electronic_dielectric_constant": 3.607, "hse06_gap_between_levels_at_gamma_ev": 3.349, "failures": [], "structure_from_the_learned_potential": {"cubic_cell_side_angstrom": 10.565, "positions_angstrom": {"Al": [[2.502, 10.413, 1.211], [8.041, 3.929, 1.47], [5.211, 6.922, 8.535], [9.628, 6.927, 2.054], [2.398, 8.052, 9.452], [7.873, 6.208, 7.319], [4.561, 5.166, 3.275], [10.156, 1.784, 0.173]], "Ga": [[6.341, 10.547, 2.772], [3.425, 9.391, 7.239], [6.506, 1.788, 7.296], [1.614, 3.311, 9.09], [3.688, 2.044, 6.697], [8.541, 8.35, 4.345], [7.633, 9.1, 8.567], [5.374, 3.531, 9.506], [7.68, 5.315, 4.132], [5.607, 7.633, 3.654], [10.319, 9.168, 10.425], [9.052, 10.528, 2.46]], "O": [[10.238, 0.993, 3.542], [5.726, 7.06, 10.355], [0.278, 1.11, 6.82], [7.402, 10.445, 7.317], [6.045, 1.723, 9.166], [5.761, 8.846, 2.344], [6.76, 8.121, 5.002], [8.882, 1.853, 9.504], [9.118, 8.635, 2.564], [3.361, 0.585, 7.861], [4.596, 5.238, 9.145], [1.662, 8.989, 7.817], [10.212, 7.437, 0.372], [0.511, 3.527, 4.442], [5.405, 1.083, 5.938], [7.538, 0.881, 1.735], [4.787, 0.769, 3.186], [8.13, 2.492, 6.9], [1.791, 6.457, 8.772], [1.015, 1.661, 9.672], [6.181, 5.917, 3.191], [0.765, 6.391, 2.517], [1.624, 9.5, 10.356], [3.853, 6.815, 3.659], [7.27, 5.334, 5.91], [9.513, 2.924, 1.35], [7.661, 5.122, 8.681], [2.782, 7.217, 0.484], [4.041, 8.329, 8.659], [3.661, 2.795, 9.911], [4.487, 6.321, 6.871], [6.819, 7.551, 7.907], [10.017, 0.126, 0.849], [1.6, 6.058, 5.815], [2.367, 9.466, 2.698], [9.474, 6.793, 7.191], [9.797, 9.021, 5.491], [0.07, 3.963, 8.004], [2.115, 1.521, 1.799], [3.788, 8.98, 5.532], [8.533, 5.652, 1.345], [9.077, 6.493, 3.904], [2.447, 3.364, 7.346], [4.621, 4.044, 4.592], [2.843, 1.528, 5.045], [5.135, 3.198, 7.371], [1.411, 4.2, 0.102], [9.53, 9.397, 8.728], [3.888, 4.61, 1.807], [7.043, 9.627, 10.165], [4.084, 10.281, 0.436], [7.744, 10.336, 4.053], [6.648, 3.902, 0.356], [7.862, 3.712, 3.263]], "Zn": [[2.325, 7.583, 2.39], [1.063, 6.037, 0.21], [3.095, 5.232, 7.785], [1.327, 0.321, 8.348], [0.656, 5.535, 4.235], [7.345, 0.973, 10.395], [5.469, 4.728, 6.224], [3.186, 7.07, 5.533], [10.445, 8.434, 7.181], [5.44, 8.883, 0.403], [1.571, 1.953, 3.593], [6.527, 10.006, 5.625], [9.106, 0.945, 7.731], [8.74, 3.574, 8.43], [7.276, 5.888, 10.445], [4.251, 0.961, 9.639], [0.649, 3.031, 6.333], [4.834, 2.233, 4.287], [3.383, 10.3, 4.122], [9.557, 2.828, 3.4], [0.49, 5.798, 7.438], [10.239, 0.232, 5.251], [4.208, 5.895, 0.427], [2.807, 3.178, 1.091]]}}, "structure_relaxed_by_dft": {"cubic_cell_side_angstrom": 10.516, "positions_angstrom": {"Al": [[2.464, 10.366, 1.203], [7.98, 3.872, 1.468], [5.186, 6.891, 8.498], [9.571, 6.883, 2.027], [2.396, 8.015, 9.409], [7.826, 6.179, 7.28], [4.517, 5.15, 3.27], [10.144, 1.795, 0.191]], "Ga": [[6.3, 10.515, 2.755], [3.458, 9.347, 7.193], [6.508, 1.769, 7.247], [1.673, 3.275, 9.058], [3.687, 2.042, 6.644], [8.515, 8.305, 4.329], [7.604, 9.051, 8.537], [5.352, 3.518, 9.426], [7.633, 5.278, 4.099], [5.551, 7.614, 3.674], [10.255, 9.122, 10.37], [9.011, 10.48, 2.453]], "O": [[10.195, 0.997, 3.529], [5.712, 7.018, 10.312], [0.312, 1.099, 6.796], [7.354, 10.392, 7.281], [6.023, 1.696, 9.118], [5.719, 8.81, 2.348], [6.742, 8.062, 5.01], [8.864, 1.852, 9.471], [9.059, 8.577, 2.53], [3.369, 0.584, 7.817], [4.557, 5.226, 9.084], [1.69, 8.932, 7.759], [10.125, 7.38, 0.336], [0.485, 3.529, 4.425], [5.382, 1.089, 5.881], [7.503, 0.918, 1.741], [4.739, 0.798, 3.126], [8.14, 2.468, 6.85], [1.778, 6.432, 8.741], [1.033, 1.634, 9.631], [6.131, 5.9, 3.183], [0.752, 6.353, 2.479], [1.613, 9.445, 10.301], [3.798, 6.785, 3.64], [7.25, 5.284, 5.885], [9.479, 2.914, 1.368], [7.613, 5.09, 8.637], [2.786, 7.188, 0.487], [4.046, 8.303, 8.64], [3.624, 2.79, 9.839], [4.463, 6.329, 6.822], [6.779, 7.515, 7.867], [9.976, 0.132, 0.847], [1.561, 6.036, 5.806], [2.307, 9.431, 2.693], [9.417, 6.78, 7.159], [9.843, 8.95, 5.408], [0.09, 3.928, 7.989], [2.065, 1.517, 1.778], [3.819, 8.943, 5.472], [8.473, 5.6, 1.366], [9.059, 6.435, 3.894], [2.459, 3.362, 7.288], [4.56, 4.038, 4.593], [2.811, 1.524, 5.009], [5.146, 3.194, 7.342], [1.387, 4.164, 0.117], [9.498, 9.379, 8.658], [3.875, 4.569, 1.804], [7.043, 9.567, 10.155], [4.054, 10.236, 0.452], [7.711, 10.278, 4.04], [6.599, 3.867, 0.35], [7.758, 3.651, 3.257]], "Zn": [[2.3, 7.553, 2.381], [1.054, 5.995, 0.236], [3.055, 5.238, 7.706], [1.347, 0.3, 8.317], [0.578, 5.542, 4.23], [7.327, 0.977, 10.355], [5.439, 4.727, 6.202], [3.122, 7.062, 5.501], [10.44, 8.386, 7.12], [5.4, 8.835, 0.402], [1.544, 1.98, 3.57], [6.481, 9.943, 5.598], [9.101, 0.919, 7.721], [8.715, 3.554, 8.398], [7.257, 5.866, 10.402], [4.24, 0.95, 9.596], [0.654, 3.023, 6.305], [4.822, 2.245, 4.237], [3.343, 10.274, 4.089], [9.467, 2.806, 3.427], [0.455, 5.758, 7.445], [10.238, 0.23, 5.231], [4.194, 5.851, 0.425], [2.797, 3.156, 1.1]]}}, "run_times": ["r²SCAN response to a field in our DFT code, 4 runs (96 to 98 atoms): 24 to 30 s each on one H100."]}